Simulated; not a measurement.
{"property": "adsorption energy", "adsorbate": "C2H4", "adsorbate_name": "ethylene", "adsorbate_formula": "C2H4", "surface": "Ru(0001), with a full layer of H in fcc hollows", "series": ["Adsorption of the C2 hydrocarbons on Ru(0001), with a full layer of H in fcc hollows, changing the order of the C–C bond", "Adsorption of C2H4 on Ru(0001), changing how the surface is ended"], "definition": "The energy of the slab with one adsorbate, less those of the relaxed clean slab and the free adsorbate, so that a negative one means binding. It has no zero-point, thermal or spin–orbit term.", "method": "Plane-wave PAW DFT, with a dipole correction and Gaussian smearing of 0.2 eV, extrapolated to none. r²SCAN+rVV10 relaxed the slabs at a cutoff of 570 eV with a shifted 2×2 mesh, and their energies are single points with a shifted 3×3 mesh. rev-vdW-DF2 and vdW-DF2 each relaxed the lowest structure and its references again, with no search of its own (so a looser form may be lower in it) and with the slab scaled to its own lattice, at 510 eV (570 for vdW-DF2). The free adsorbate is in a box, at Γ with 0.01 eV of smearing. The DFT code's cutoffs are the middle of a smooth edge, and its single points have its search for lower electronic states. The slab's runs have no spin.", "slab": "The slab was cut from the bulk crystal, with 4 atomic layers. The lowest 2 are held at the bulk's places. Its cell has 64 Ru and 16 H, and one adsorbate on one side, which is 0.99 per nm².", "search": "The learned potential PET-MAD with D3 and another learned potential proposed poses from 208 starts and 48 further moves. DFT took a few steps in 10 trials, and went on to relax 5. The search was for the whole molecule, and didn't look for its reactions, whose products may lie much lower. Starts were put in contact, so a barrier may lie between the gas and a structure here.", "known_errors": "This sort of face wasn't checked against measurements. On others r²SCAN+rVV10 mostly bound small adsorbates too strongly, with mean errors of 23% for atoms, radicals and CO on bare metals, 31% for other molecules there and 41% on bare conducting compounds. Against the RPA on its own structures, on Cu, Ru, Mo and TiN, r²SCAN+rVV10 bound molecules more strongly by 0.42 eV on average (44%, in 38 cases), and atoms and radicals by 0.45 eV (12%, in 17). rev-vdW-DF2 did so by 21% and 13%. In 70 random cases, two searches that were at least as thorough as this one differed by over 0.05 eV in five (by up to 1.2 eV, or about 50%), and in a sixth only one of them found a minimum with the molecule whole. So a lower structure is missed in a few per cent or more. In 25 cases, 1.3 to 2 times the area moved the energy by 0.02 eV on average (1%), and 0.19 at most. On ten metallic faces two more held layers moved CO's and O's energies by 0.06 eV on average (2%), and by 0.13 at most.", "adsorption_energy_eV": {"r²SCAN+rVV10": -0.23, "rev-vdW-DF2": -0.19, "vdW-DF2": -0.19}, "agreement": "The 3 functionals agree on the sign. They span 0.04 eV, or 17% of r²SCAN+rVV10's value.", "in_r²SCAN+rVV10": {"geometry": {"about": "A bond here is a distance within 0.4 Å of the sum of two covalent radii, or 0.3 Å with H.", "binding": "No atom of it is within bonding distance of the surface, and it has no ordinary hydrogen bond.", "pair_that_comes_nearest_to_a_bond_ang": {"adsorbate C to surface Ru": 3.75}, "height_of_its_lowest_C_over_the_outermost_Ru_ang": 3.71, "its_most_changed_bonds_free_and_adsorbed_ang": {"C–C": [[1.325, 1.327]], "C–H": [[1.083, 1.084], [1.083, 1.084], [1.084, 1.084], [1.084, 1.084]]}, "largest_move_in_the_slab_but_for_H_ang": {"Ru": 0.0}, "shortest_distance_to_its_periodic_images_ang": 7.73}, "parts_of_the_energy_eV": {"straining_the_slab": 0.0, "straining_the_adsorbate": 0.0, "joining_the_two_in_those_shapes": -0.23}, "rVV10's_term_within_the_whole_eV": -0.18, "bader_charges_e": {"net_on_the_adsorbate's_atoms": 0.01}, "dipole_of_the_free_adsorbate_debye": 0.0, "work_function_clean_and_covered_eV": [5.08, 4.98], "d_band_centre_of_the_clean_site_from_the_fermi_level_eV": {"Ru": -1.82}, "vibrations": {"about": "Harmonic and unscaled. The slab is fixed. Modes against the surface are rough, and those under 100 cm⁻¹ aren't listed.", "free_per_cm": [3224, 3194, 3133, 3119, 1683, 1470, 1380, 1245, 1078, 973, 967, 831], "adsorbed_per_cm": [3216, 3187, 3124, 3112, 1670, 1465, 1374, 1240, 1064, 976, 966, 828, 127], "change_of_zero_point_energy_on_adsorption_eV": 0.02}, "other_relaxed_structures": [{"binding": "2 of its C are each bonded to 1 Ru of the surface.", "closest_bonds": ["adsorbate C (which had bonds to 1 C and 2 H) to surface Ru (which had 3 H among its neighbours), 2.25 Å", "adsorbate C (which had bonds to 1 C and 2 H) to surface Ru (which had 3 H among its neighbours), 2.27 Å"], "energy_from_the_same_zero_eV": 0.14}], "structure": {"about": "In Å, from the slab's nearest atom, with z along the outward normal.", "cell_ang": [[10.788, 0.0, 0.0], [-5.394, 9.343, 0.0], [0.0, 0.0, 28.0]], "adsorbate": ["C 0.48 -1.83 2.68", "C -0.68 -1.19 2.70", "H 1.42 -1.29 2.64", "H 0.53 -2.91 2.70", "H -1.63 -1.72 2.73", "H -0.74 -0.10 2.68"], "nearest_atoms_of_the_slab": ["H 0.00 0.00 0.00", "H -1.38 -2.38 0.00", "H 1.37 -2.38 0.00", "H 2.69 -0.03 0.01", "H 0.00 -4.69 0.01", "H -2.70 -0.03 0.01", "H -1.35 2.31 0.01", "H -4.05 -2.36 0.01", "Ru -0.01 -1.58 -1.03", "Ru -1.36 0.75 -1.03", "H 4.04 -2.36 0.01", "H 2.69 -4.70 0.01", "Ru 2.69 -1.58 -1.03"]}}, "as_the_other_functionals_relaxed_it": {"rev-vdW-DF2": {"lattice_longer_by_percent": 0.5, "distance_from_its_C_to_Ru_ang": 3.86}, "vdW-DF2": {"lattice_longer_by_percent": 3.6, "distance_from_its_C_to_Ru_ang": 4.0}}, "orbital_levels_from_the_vacuum_eV": {"about": "An empty level within 1.2 eV of the vacuum is left out.", "r²SCAN+rVV10": {"free_adsorbate": {"highest_filled": -6.95}}}, "runs_below": "They are those on the slab with its adsorbate, and any that ran out of memory. The references' had like inputs, and are left out with their warnings. The first steps were stopped after six on purpose, which the DFT code can call a failure.", "run_times": ["relaxations with a learned potential, and not DFT (86 atoms): 15 s on one shared H100.", "search for poses with the learned potential PET-MAD-S 1.6.0 and D3 (86 atoms): 1,190 s on 16 vCPUs (AMD EPYC).", "r²SCAN+rVV10 first steps from several poses in the DFT code, 3 runs (86 atoms): 689 to 1,010 s each on 8 vCPUs (AMD EPYC).", "r²SCAN+rVV10 relaxation, 5 runs (86 atoms): 71 to 257 s each on 8 vCPUs (AMD EPYC, Intel Xeon).", "r²SCAN+rVV10 forces at displaced structures, for vibrations, in the DFT code (86 atoms): 5,723 s on 8 vCPUs (Intel Xeon).", "r²SCAN+rVV10 single point, 5 runs (86 atoms): 368 to 815 s each on 8 vCPUs (AMD EPYC, Intel Xeon).", "rev-vdW-DF2 relaxation (86 atoms): 427 s on 8 vCPUs (AMD EPYC).", "rev-vdW-DF2 single point (86 atoms): 128 s on 8 vCPUs (Intel Xeon).", "vdW-DF2 relaxation (86 atoms): 767 s on 8 vCPUs (AMD EPYC).", "vdW-DF2 single point (86 atoms): 179 s on 8 vCPUs (Intel Xeon)."]}